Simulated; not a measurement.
{"formula": "TiVRh", "space_group": "Cmmm", "property": "plasma frequency and Fermi velocity", "method": {"name": "r²SCAN", "program": "The DFT code and BoltzTraP2 26.3.1", "known_error": "In our tests on 28 metals, its plasma frequencies missed the measured ones by 13% in the median and were mostly too high, most of all in the magnets Fe and FeSn, at 1.7 and 2.6 times the measured."}, "notes": ["BoltzTraP2 interpolated the bands from 3696 irreducible k-points. The sums over the Fermi surface are at 300 K, without spin–orbit coupling. The plasma frequency is Drude's, unscreened. All electrons are taken to have one mean free path λ, which isn't calculated. Correlations that make electrons heavier are left out.", "These are the figures of the magnetic order that is given, and can change much with that order."], "caution": "The crystal's structure or ground state is in some doubt; see the notes after the results.", "structure": {"cell": {"a": 4.202, "b": 13.239, "c": 3.102}, "sites": [["Ti", "4i", 0, 0.3375, 0], ["V", "2a", 0, 0, 0], ["V", "2c", 0.5, 0, 0.5], ["Rh", "4j", 0, 0.1689, 0.5]], "relaxed_in": "r²SCAN", "starting_structure": "a calculated one from the Alexandria database"}, "values": {"plasma_frequency_eV": 3.47, "rms_fermi_velocity_1e5_m_per_s": 3.59, "resistivity_times_mean_free_path_1e-16_ohm_m2": 16.2, "lowest_plasma_frequency_eV": 2.35, "highest_plasma_frequency_eV": 4.08, "resistivity_times_mean_free_path_along_best_axis_1e-16_ohm_m2": 11.0, "resistivity_times_mean_free_path_along_worst_axis_1e-16_ohm_m2": 41.1}, "ground_state": {"method": "r²SCAN", "program": "dft", "energy_above_hull_meV_per_atom": 16, "magnetic_order": "antiferromagnetic"}, "notes_on_the_results": {"notes": ["The plasma frequency is 4.08 eV along c, 3.73 along a and 2.35 along b, with a root mean square of 3.47. On their own k-mesh, these sums have 0.51 states per eV and atom at the Fermi level.", "The resistivity times λ is 11.0 × 10⁻¹⁶ Ω m² along c, 14.4 along a and 41.1 along b, with a harmonic mean of 16.2.", "The remaining notes are on the crystal's structure and ground state.", "Only some starts reach its moments, and DFT often gives such a metal moments that the real one lacks, so this one's may not be real."]}, "run_times": {"this_property": ["r²SCAN single point with band energies, 19 runs (12 atoms, 540 k-points, spin-polarised): from 20 s (bands at 90 k-points) to 55 s (bands at 462 k-points) on 16 vCPUs (AMD EPYC), summing to 12 min.", "BoltzTraP2, band interpolation and Boltzmann transport, 4 runs (12 atoms, 24 bands): from 4 s (90 irreducible k-points) to 14 s (1,380 irreducible k-points) on 4 vCPUs (AMD EPYC), summing to 27 s.", "BoltzTraP2, band interpolation and Boltzmann transport (12 atoms, 24 bands, 3,696 irreducible k-points): 53 s on 32 vCPUs (Intel Xeon).", "Together these used 3.6 vCPU-hours."]}}